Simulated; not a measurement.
{"formula": "Ti8AuSn2", "space_group": "C2/m", "property": "magnetocrystalline anisotropy and orbital moments", "method": {"name": "r²SCAN with spin–orbit coupling, in the projected form, by second variation, summed by tetrahedra, without the spins' canting", "program": "dft", "known_error": "On 20 ferromagnetic metals in our tests, given their measured structures and orders, it had the measured easy direction for 16 and the anisotropy constant within a factor of two for 10, but another order can reverse its sign. r²SCAN has no unique form for spins that can tilt. On 60 random magnets with small cells, in the DFT code but with smearing, older PAW data and coarser k-meshes, the spin–orbit part in its multicollinear form, which we trust less, differed from the projected form's by a median of 21%, and had the other sign for 6."}, "notes": ["With so heavy an element, second variation can be a third off a self-consistent result.", "The anisotropy is for 0 K, and includes the dipolar energy. We haven't tested the orbital moments against measurements.", "The remaining notes are on the crystal's structure and ground state.", "r²SCAN can give a metal moments that are too large, or that the real one lacks, and can choose the wrong order."], "structure": {"cell": {"a": 15.693, "b": 4.658, "c": 5.402, "beta": 92.14}, "sites": [["Ti", "4i", 0.0864, 0, 0.5494], ["Ti", "4i", 0.1707, 0, 0.1167], ["Ti", "4i", 0.2669, 0, 0.6599], ["Ti", "4i", 0.4544, 0, 0.7191], ["Au", "2a", 0, 0, 0], ["Sn", "4i", 0.3525, 0, 0.1936]], "relaxed_in": "r²SCAN", "starting_structure": "a calculated one from the Alexandria database"}, "values": {"anisotropy_constant_MJ_per_m3": 0.79, "anisotropy_energy_meV_per_magnetic_atom": 0.12, "easy_axis": "[−0.78 0 1]", "hard_axis": "b", "direction_is_clear_of_the_k_point_error": true, "orbital_moments_μB": {"spins along [−0.78 0 1]": {"Ti1": -0.019, "Ti2": -0.022, "Ti3": -0.019, "Ti4": -0.009}, "spins along [0.16 0 1]": {"Ti1": -0.016, "Ti2": -0.019, "Ti3": -0.011, "Ti4": -0.025}}}, "ground_state": {"method": "r²SCAN", "program": "dft", "energy_above_hull_meV_per_atom": 66, "magnetic_order": "antiferromagnetic"}, "notes_on_the_results": {"notes": ["In the calculated order, spins are opposed in all of the Ti1–Ti2 pairs at 2.73 Å and in all of the Ti1–Ti1 pairs at 2.75 Å. An element's sites are numbered as they come in the structure. The real crystal's pattern can be another.", "Spin–orbit coupling is added to the collinear state by second variation. In r²SCAN the spin moments within atomic spheres are Ti1 ±0.62, Ti2 ±0.91, Ti3 ±0.85, Ti4 ±0.73 μB.", "The easiest direction is [−0.78 0 1]. Spins along [0.16 0 1] cost 0.121 meV per magnetic atom more, and along b, the hardest, 0.195. The barrier between the first two is K = 0.79 MJ/m³, to within about 0.12 from the k-points and how they are summed.", "In meV per magnetic atom, the energy along [0.16 0 1] less that along [−0.78 0 1] is made of +0.087 from spin–orbit coupling in second variation with smearing, +0.038 from removing the smearing and −0.004 from the dipolar fields between the atoms (without a sample's shape). Half the change in each element's spin–orbit energy is Ti +0.004, Au +0.082, Sn −0.016. That splits what two elements cause together equally between them, and would add up to the first part if second order were exact.", "Orbital moments are means over a site's atoms, projected on orthogonalised (Löwdin) atomic orbitals, in second variation, and positive where parallel to the atom's spin.", "The dipolar part is summed over the spin density of the run without spin–orbit coupling. It leaves out each atom's field on itself, taking an atom to be all the points that lie nearest to it.", "In its projected form, r²SCAN sees the spin density only along the direction that is being tested, so a tilt of the spins away from that direction has no exchange field. Symmetry lets the spins cant when they lie along some of these directions. The projected form leaves out the energy of that canting, which can exceed the whole anisotropy, and reverse its sign.", "The finest k-mesh has 5,184 points. The directions' energies are summed on it by tetrahedra, which have no smearing but converge more slowly with the k-mesh. The density, the spin and orbital moments and the elements' shares have a Gaussian smearing of 0.1 eV. The PAW data and the cutoff, of 462 eV, are the defaults of the DFT code."]}, "run_times": {"this_property": ["r²SCAN single point (11 atoms, 192 k-points, spin-polarised): 36 s on 8 vCPUs (Intel Xeon).", "NumPy and SciPy, dipolar sum over the spin density: 5 s on 8 vCPUs (Intel Xeon).", "r²SCAN single point with force-theorem magnetic anisotropy, continued from the converged state, 2 runs (11 atoms, 192 k-points, spin-polarised): 5.8 min (1,536-point k-mesh for the non-self-consistent bands) and 15 min (5,184-point k-mesh for the non-self-consistent bands) on 8 vCPUs (Intel Xeon).", "Together these used 2.9 vCPU-hours."]}}